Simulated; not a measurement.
{"formula": "GeS2", "space_group": "I-42d", "property": "point defect", "of": {"defect": "As on Ge's site"}, "method": {"name": "HSE06 supercell at one k-point, with the atoms held where r²SCAN left them after a search in PBEsol, and corrected for its size", "program": "VASP 6.6.1, with our DFT code for the band gap and the permittivities, and pydefect 0.10.1 for the correction", "known_error": "Twenty donors' levels were 0.13 eV from measured ones on average, but the eight deeper than 0.1 eV were 0.3 off and the worst 1.2."}, "notes": ["Charges from +1 to −1 were calculated, in a supercell of 48 atoms whose images lie 11.4 Å apart. There, at one mean-value k-point, away from Γ, VASP relaxed seven defect structures with PBEsol, and then, with r²SCAN, the best at each charge that the defect held. A relaxation stops, often at its first step in the second functional, once it is predicted to gain under 4 meV more in the first or 8 meV in the second, and that gain is counted. One that runs out of steps may have up to 50 meV left. The size correction (after Kumagai and Oba) uses a static permittivity of 7.5 to 9.0 by axis.", "Only the nearest neighbours are listed, so longer bonds may be left out.", "The remaining notes are on the crystal's structure and ground state.", "The measured crystal that matches it was made under high pressure, and may be only metastable at normal pressure.", "A real form can lie above another if it is made at high pressure or temperature. DFT can also misrank two forms, as r²SCAN puts rutile above anatase, and hcp Co above bcc.", "The gap in r²SCAN is typically 20 to 30% too narrow, by our tests."], "caution": "Some of these results are doubtful; see the notes after them.", "structure": {"cell": {"a": 5.676, "c": 9.018}, "sites": [["Ge", "4a", 0, 0, 0], ["S", "8d", 0.2283, 0.25, 0.125]], "relaxed_in": "r²SCAN", "starting_structure": "a measured one from the Crystallography Open Database"}, "values": {"host_band_gap_eV": 3.7, "stable_charges": [1, 0, -1], "transition_levels": [{"charges": "+1/0", "above_valence_band_eV": 1.97, "below_conduction_band_eV": 1.73}, {"charges": "0/-1", "above_valence_band_eV": 2.02, "below_conduction_band_eV": 1.68}]}, "ground_state": {"method": "r²SCAN", "program": "our DFT code", "energy_above_hull_meV_per_atom": 7, "magnetic_order": "none"}, "notes_on_the_results": {"notes": ["VASP then ran HSE06 on three of the defect's structures and on the perfect cell, with the atoms held. Those are the states that were stable in r²SCAN or might become so, and the hybrid hasn't tested any other charge. The valence-band top is the perfect cell's highest level, moved by r²SCAN's step from its k-point to the true top, and the gap of 3.7 eV is HSE06's by our DFT code.", "As the Fermi level rises through the gap, the defect's charge goes from +1 to 0, then −1. (+1/0) lies 1.97 eV above the valence-band top and 1.73 eV below the conduction-band bottom. (0/−1) lies 2.02 eV above the valence-band top and 1.68 eV below the conduction-band bottom.", "Counting from the valence-band top, the study from r²SCAN's energies, in the same gap, has (+1/0) at 1.82 eV; (0/−1) at 1.98 eV.", "At a charge of +1, it has 4 S at 2.20 Å, where Ge had 4 S at 2.23 Å. At a charge of 0, with one unpaired electron and 74% of the atoms' spin on two S and one As, it has 4 S at 2.28 to 2.39 Å, where Ge had 4 S at 2.23 Å. At a charge of −1, it has 4 S at 2.32 to 2.54 Å, where Ge had 4 S at 2.23 Å, and lies 0.5 Å off the site.", "The charge 0 is stable by only 0.03 eV, which is within this method's error, so it may not be stable at all. HSE06 often makes so wide a gap too narrow, by a few tenths of an eV or, in the widest, by over 2 eV, so levels may lie further from one edge or both than is given, and one just inside the true gap may be missed.", "The remaining notes are on the crystal's structure and ground state.", "Its volume ends 6% larger than in the measured structure from which it began, which is beyond the usual error.", "The crystal lies 7 meV per atom above another structure of this formula, a measured one (COD 2106673) in space group P2_1/c, whose strongest bonds, judged by their lengths, form layers."]}, "run_times": {"this_property": ["Our DFT code, r²SCAN single point (6 atoms, 75 k-points): 5 s on 4 vCPUs (AMD EPYC).", "Our DFT code, HSE06 single point with band energies (6 atoms, 75 k-points, bands at 7 k-points): 40 s on 16 vCPUs (AMD EPYC).", "Our DFT code, r²SCAN single point with band energies (6 atoms, 5×5×5 k-mesh, bands at 4 k-points): 6 s on 4 vCPUs (AMD EPYC).", "Our DFT code, r²SCAN DFPT Γ-point phonons, permittivity and Born charges with their ground state (6 atoms, 75 k-points, further k-points of its own for the field's response): 14 s on 16 vCPUs (AMD EPYC).", "pydefect, finite-size charge corrections, 8 runs: 2 to 3 s each on 4 vCPUs (AMD EPYC), summing to 19 s.", "Its runs, timed or not, include those on the perfect crystal, and the semilocal search for the defect's structures."]}}